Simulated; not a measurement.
{"formula": "CaPtNpO6", "space_group": "P-31c", "property": "refractive index and optical absorption", "method": {"name": "r²SCAN by independent particles, moved to HSE06's gap, without excitons, local fields, phonons or spin–orbit coupling", "program": "dft", "known_error": "We have no test on magnets, and in our tests on 54 other crystals with direct gaps over 1.2 eV, it missed the refractive index measured below the gap by 3% on average."}, "notes": ["Spin–orbit coupling, which is left out, splits a partly filled f shell, and may change the gap and this spectrum markedly.", "The onsets share the error of HSE06's gap. We have no test on such magnets, and in our tests on four magnetic dioxides of actinides HSE06 missed the measured gap by 0.3 eV on average.", "The remaining notes are on the crystal's structure and ground state.", "A partly filled 5f shell has several states in r²SCAN, and a calculation can end in one that is up to 0.1 eV per atom above the lowest, with another gap and another ranking of the magnetic orders.", "The ground state's moments on neptunium are the spins alone, without the orbital moments that spin–orbit coupling brings. The real moments on neptunium, and their order, may be quite different, or they may vanish.", "r²SCAN puts the filled 5f levels of neptunium too high and the empty ones too low, so the real gap may be much wider than r²SCAN's, as it was by 1.5 to 2 eV in our tests of three dioxides.", "With spin–orbit coupling a gap in r²SCAN is usually too narrow, so it needn't be nearer the real one than the gap without.", "r²SCAN can choose the wrong magnetic order, or give one to a crystal that really has none."], "caution": "The crystal's structure or ground state is in some doubt; see the notes after the results.", "values": {"refractive_index_at_long_wavelengths": 2.26, "electronic_permittivity": 5.13, "refractive_index_at_589_nm": 2.38, "refractive_index_at_589_nm_by_polarisation": {"across c": 2.48, "along c": 2.14}, "birefringence_at_long_wavelengths": 0.28, "birefringence_at_589_nm": 0.339, "abbe_number": 14, "onset_of_direct_absorption_at_1_per_μm_eV": 3.16, "onset_above_band_gap_eV": 0.16, "onset_of_direct_absorption_at_10_per_μm_eV": 3.57, "direct_absorption_at_589_nm_per_μm": 0, "efficiency_of_an_ideal_solar_cell_0.5_μm_thick_by_direct_absorption_percent": 3.0}, "structure": {"cell": {"a": 5.283, "c": 10.284}, "sites": [["Ca", "2b", 0, 0, 0], ["Pt", "2c", "1/3", "2/3", 0.25], ["Np", "2d", "2/3", "1/3", 0.25], ["O", "12i", 0.0089, 0.3569, 0.1408]], "relaxed_in": "r²SCAN", "starting_structure": "a calculated one from the Alexandria database"}, "ground_state": {"method": "r²SCAN", "program": "dft", "energy_above_hull_meV_per_atom": 33, "magnetic_order": "ferromagnetic", "kind_of_order_is_decided_in_this_method": false}, "notes_on_the_results": {"notes": ["Every transition is moved up by 1.19 eV, which makes the least direct gap 3.07 eV, as in HSE06. The band gap in HSE06 is 2.99 eV, and without phonons nothing is absorbed between the two.", "The transition across r²SCAN's least direct gap, at Γ, is weak: its Kane energy 2|p|²/m is 0.02 eV, as a mean over polarisations (0.00 across c and 0.05 along c). Several states lie at each end, and the Kane energy is summed over those at one end. The first transition at that point whose mean Kane energy is 1 eV or more lies 1.33 eV higher.", "The polarisations' onsets lie close together: their spread, from where one reaches 1 per μm to where all do, is 0.05 eV.", "Up to 10 eV, the mean ε₂, smoothed by 0.1 eV, has peaks of 4.6 at 5.0 eV, 6.6 at 6.4 eV, 7.3 at 7.3 eV and 4.8 at 8.7 eV.", "Sunlight (AM1.5G) offers 1.9 mA/cm² above the band gap of 2.99 eV, of which a film 500 nm thick on a mirror, with no reflection at its front, absorbs 1.2 by direct transitions. With only the radiative loss of a perfect absorber with that gap, a film's efficiency would be 3.0%.", "In a magnet one shift for all transitions is crude, and those within an ion's own shell, which colour many such crystals, are missing. With Np, spin–orbit coupling could lower the edge by anything from almost nothing to about 1.2 eV, and no value from this spectrum is corrected for that. If p, d or f levels of Pt and Np form a band edge, spin–orbit coupling mixes them, which can brighten a weak or forbidden transition, though not one that parity forbids. r²SCAN misplaces the f levels of Np, so the transitions from or to them are unreliable.", "The remaining notes are on the crystal's structure and ground state.", "The magnetic order is undecided, since the lowest states are too close to rank with confidence."]}, "run_times": {"this_property": ["HSE06 single point with band energies, 2 runs (18 atoms, 32 k-points, bands at 1 k-point, spin-polarised): 1.7 to 2.9 min each on 16 vCPUs (Intel Xeon).", "PBEsol+U single point, 2 runs (18 atoms, 12 k-points, spin-polarised): 11 to 17 s each on 4 vCPUs (Intel Xeon).", "PBEsol+U search for the lowest filling of the orbitals (18 atoms, 12 k-points, spin-polarised, light settings): 26 s on 4 vCPUs (Intel Xeon).", "r²SCAN single point with independent-particle optics, 2 runs (18 atoms, 196 k-points, spin-polarised): 32 s (1 k-point for the optics, 70 empty bands) and 9.2 min (98 empty bands, k·p interpolation between the k-points) on 16 vCPUs (Intel Xeon).", "Together these used 3.9 vCPU-hours."]}}